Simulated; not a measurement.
{"formula": "MgSnVF6", "space_group": "P-31c", "property": "band gap and magnetic moments under pressure", "method": {"name": "r²SCAN+U (U = 1 eV on V), from cells of slightly less and more volume with the shape and atoms relaxed, at 0 K", "program": "dft", "known_error": "In our tests of r²SCAN on nine mostly stiff crystals without moments, the gap's dE/d ln V was on average 1.0 eV from the measured one and its dE/dP 7 meV per GPa, though a soft crystal's error per GPa can be many times that, and those tests say nothing of a magnet's slopes."}, "notes": ["The slopes leave out spin–orbit coupling, which can change them.", "The remaining notes are on the crystal's structure and ground state.", "In our tests on five chlorides and bromides, the gap in r²SCAN with a U was up to 1.5 eV too narrow. We have tested no fluoride, whose gap may be several eV too narrow.", "r²SCAN+U can choose the wrong magnetic order, or give one to a crystal that really has none."], "caution": "Some of these results are doubtful; see the notes after them.", "values": {"gap_slope_with_pressure_meV_per_GPa": null, "gap_slope_with_log_volume_eV": null, "least_direct_gap_slope_with_log_volume_eV": null, "log_moment_slope_with_log_volume": 0.01, "hydrostatic_bulk_modulus_GPa": 70.7}, "structure": {"cell": {"a": 5.38, "c": 10.131}, "sites": [["Mg", "2c", "1/3", "2/3", 0.25], ["Sn", "2b", 0, 0, 0], ["V", "2d", "2/3", "1/3", 0.25], ["F", "12i", 0.0132, 0.3668, 0.1429]], "relaxed_in": "r²SCAN+U (U = 1 eV on V)", "starting_structure": "a calculated one from the Alexandria database"}, "ground_state": {"method": "r²SCAN+U", "program": "dft", "energy_above_hull_meV_per_atom": 86, "band_gap_eV": 2.19, "band_gap_with_spin_orbit_eV": 2.14, "magnetic_order": "ferromagnetic", "kind_of_order_is_decided_in_this_method": false}, "notes_on_the_results": {"notes": ["With 2% less and more volume (steps of 0.02 in ln V), and the shape and atoms relaxed, in the same magnetic order, the pressure changes by +1.46 and −1.37 GPa, which is a bulk modulus of 70.7 GPa. Each 1% of volume changes a by 0.16% and c by 0.69%.", "The r²SCAN+U gap changes by −16 meV when squeezed and by −64 meV when stretched. Those make no single slope. The squeezed side alone gives a dE/d ln V of 0.78 eV and the stretched side −3.18, and neither counts as a result.", "The least direct gap changes by −5 meV when squeezed and by −80 meV when stretched. Those make no single slope. The squeezed side alone gives a dE/d ln V of 0.26 eV and the stretched side −4.02, and neither counts as a result.", "The integral of the spin density's size, which is 0.34 μB per atom, changes by −0.02% when squeezed and by +0.02% when stretched, so d ln m/d ln V is 0.01. The net moment doesn't change.", "The remaining notes are on the crystal's structure and ground state.", "The magnetic order is undecided, since the lowest states are too close to rank with confidence.", "The gap depends on the order: in r²SCAN+U and on the same k-points, another state, with opposed spins and no net moment, has a gap that is 0.13 eV wider."]}, "run_times": {"this_property": ["r²SCAN+U relaxation in a fixed cell, 7 runs (18 atoms, 196 k-points, spin-polarised): from 14 s (1 step) to 26 s (4 steps) on 16 vCPUs (AMD EPYC), summing to 2.0 min.", "r²SCAN+U single point with band energies, 3 runs (18 atoms, 196 k-points, bands at 33 k-points, spin-polarised): 14 to 16 s each on 16 vCPUs (AMD EPYC), summing to 45 s.", "Together these used 45 vCPU-minutes."]}}